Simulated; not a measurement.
{"formula": "YAu2Ga", "space_group": "P6_3/mmc", "property": "orbital make-up of the electronic states", "method": {"name": "r²SCAN, with Löwdin's projections of the states", "program": "our DFT code", "known_error": "In our tests on 61 crystals, our DFT code and VASP agreed within 0.05 eV on a centre and 1 point on a share nine times in ten, but another choice of orbitals often changes a share by 10 to 60% of itself, and typically moves a centre by 0.1 eV, or by 0.3 for an early metal's d and 0.7 for a metal's p."}, "notes": ["Our DFT code projects the states on free atoms' orbitals, made orthogonal by Löwdin's method, and our own script averages over energy, so counts and shares are approximate.", "A shell's centre is the mean energy of the middle 80% of its filled states, over all its element's atoms, and its marks are the means around their 10% and 90% points. Its count includes its share of the bonds, so a formally empty shell has one too.", "Energies are from the Fermi level, and states are counted down to −12 eV, or −17 for Y 4d, Ga 4s and Ga 4p. A shell may have gaps between its marks, so its centre is a mean and needn't be a level. Weight in a distant band can pull a mark far out, and the centre too.", "Densities of states are of both spins, and are converged to about 5%, except beside narrow peaks and in dips. Those at the Fermi level are averaged over about 0.1 eV, so beside a steep edge they take in its tail.", "The rest of the states lies in shells that aren't named, such as most elements' outer s, or in no orbital, as between the atoms. Most metals' empty p shells aren't projected on, so their neighbours' counts and shares take in part of that weight.", "The d shell of Y is wide enough to take in part of the neighbours' states, so its weight in the filled states and at the Fermi level can be too high.", "These states are calculated without spin–orbit coupling, which would split Au 5d."], "values": {"filled_shells": {"Y 4d": {"electrons_per_atom": 2.1, "centre_eV": -3.12, "lower_mark_eV": -7.0, "upper_mark_eV": -0.4}, "Au 5d": {"electrons_per_atom": 9.6, "centre_eV": -5.27, "lower_mark_eV": -6.4, "upper_mark_eV": -3.9}, "Ga 4s": {"electrons_per_atom": 1.3, "centre_eV": -6.79, "lower_mark_eV": -9.2, "upper_mark_eV": -1.9}, "Ga 4p": {"electrons_per_atom": 2.5, "centre_eV": -3.26, "lower_mark_eV": -6.8, "upper_mark_eV": -0.5}}, "states_at_the_fermi_level_per_eV_per_atom": 0.47, "mean_states_per_eV_per_atom_in_ranges_from_the_fermi_level": {"−1.5 to 0 eV": 0.4, "−0.3 to 0 eV": 0.36, "0 to 0.3 eV": 0.53, "0 to 1.5 eV": 0.36}, "shares_at_the_fermi_level_percent": {"Y 4d": 39, "Ga 4p": 33, "Au 5d": 14, "Ga 4s": 3, "the rest": 12}, "states_at_the_fermi_level_per_eV_per_atom_of_its_element": {"Y 4d": 0.73, "Au 5d": 0.13, "Ga 4s": 0.051, "Ga 4p": 0.62}}, "structure": {"cell": {"a": 4.533, "c": 9.064}, "sites": [["Y", "2c", "1/3", "2/3", 0.25], ["Au", "4f", "1/3", "2/3", 0.5875], ["Ga", "2a", 0, 0, 0]], "relaxed_in": "r²SCAN", "starting_structure": "a calculated one from the Alexandria database"}, "ground_state": {"method": "r²SCAN", "program": "our DFT code", "energy_above_hull_meV_per_atom": 17, "magnetic_order": "none"}, "notes_on_the_results": {"notes": ["Within 1.5 eV of the Fermi level the density of states, per eV and atom and averaged over about 0.1 eV, is highest (0.58) at +0.40 eV. It stays above half of that from −0.23 to +0.78 eV. Within 1.5 eV of the Fermi level it is lowest (0.19) at +1.45 eV."]}, "run_times": {"this_property": ["Our DFT code, r²SCAN single point with density of states (8 atoms, 324 k-points, 2,312-point k-mesh for the density of states): 37 s on 4 vCPUs (AMD EPYC)."]}}